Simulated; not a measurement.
{"formula": "BaNd2CoS5", "space_group": "I4/mcm", "property": "magnetic ordering temperature, exchange couplings and magnons", "method": {"name": "r²SCAN fit to collinear orders' energies, with a classical Monte Carlo", "program": "Our DFT code and UppASD 6.0.2", "known_error": "On insulators in our tests, it came within a quarter of the measured ordering temperature for 8 of 17, and was mostly too high."}, "notes": ["The couplings are from the energies of collinear orders, with the relaxed crystal held. 11 runs were made, in cells of up to 36 atoms. The k-meshes have 15 to 27 points.", "The magnons are from linear spin-wave theory without anisotropy.", "The Curie–Weiss temperature is much rougher than an ordering temperature, and can have the wrong sign where couplings compete.", "A coupling's neighbours are the number of such pairs that an atom of its first site has, on average.", "With the same couplings, quantum spins S would have mean-field and Curie–Weiss temperatures (S + 1)/S times as large as these classical ones.", "The remaining notes are on the crystal's structure and ground state.", "Nd is calculated as trivalent, with its 4f electrons held in the core, so their moment and levels are left out. Its PAW file is pslibrary's, regenerated with an added f projector that was set by agreement with VASP.", "r²SCAN can choose the wrong magnetic order, or give one to a crystal that really has none."], "caution": "Some of these results are doubtful; see the notes after them.", "structure": {"cell": {"a": 7.869, "c": 13.562}, "sites": [["Ba", "4a", 0, 0, 0.25], ["Nd", "8h", 0.163, 0.663, 0], ["Co", "4b", 0, 0.5, 0.25], ["S", "4c", 0, 0, 0], ["S", "16l", 0.1464, 0.6464, 0.3647]], "relaxed_in": "r²SCAN", "starting_structure": "a measured one from the Crystallography Open Database"}, "values": {"neel_temperature_without_4f_moments_K": 43, "mean_field_temperature_without_4f_moments_K": 59, "curie_weiss_temperature_without_4f_moments_K": -59, "model_keeps_the_order": true, "magnon_bandwidth_meV": 10, "fastest_magnon_speed_km_per_s": 6.6, "slowest_magnon_speed_km_per_s": 4.8, "mean_spins_with_what_they_induce_μB": {"Co": 3.0}, "chief_couplings": [{"pair": "Co–Co", "distance_Å": 5.56, "neighbours": 4, "spins": "opposed", "J_meV": -2.32}, {"pair": "Co–Co", "distance_Å": 6.78, "neighbours": 2, "spins": "opposed", "J_meV": -3.02}]}, "ground_state": {"method": "r²SCAN", "program": "our DFT code", "energy_above_hull_meV_per_atom": 5, "magnetic_order_without_4f_moments": "antiferromagnetic"}, "notes_on_the_results": {"notes": ["They are fitted to E = −Σ J e·e over pairs of unit vectors, so a positive J favours parallel spins. There are 4 couplings, out to 8.8 Å, which take in those of longer bonds. Of the couplings, 2 are too small to tell from none, and taken as none. The fit misses the energies by 0.42 meV per spin, where those energies span 16 meV per spin. So large a misfit could hide weak couplings that matter, so the results are rough. The 4f spins of Nd are left out, since those electrons are held in the core. So these results are for the other spins alone. In the real crystal the 4f spins couple to those, which can change the order, its temperature and its magnons, most where the other spins' own couplings are weak.", "All of one atom's couplings add up to: Co +15.3 meV. In such a sum each counts as positive where it favours this order. In the model, parallel spins lie 15 meV per spin above this order, with the structure held.", "In the model this order is stable against every small turn, so no spiral, canting or other order lies lower.", "The remaining notes are on the crystal's structure and ground state.", "Without a U, the gap in r²SCAN of a compound with moments on an open d shell can be several times too narrow."]}, "run_times": {"this_property": ["Our DFT code, r²SCAN single point, 2 runs (18 atoms, 3×3×3 k-mesh, spin-polarised): 22 to 32 s each on 4 vCPUs (AMD EPYC).", "Our DFT code, r²SCAN single point, 9 runs (36 atoms, spin-polarised): from 15 s (16 k-points) to 27 s (18 k-points) on 16 vCPUs (AMD EPYC), summing to 3.1 min.", "UppASD, classical Heisenberg Monte Carlo temperature scan with the model's ground state and spin waves (2 spins and 6 couplings per cell, supercells of some thousands of spins): 25 s on 16 vCPUs (AMD EPYC).", "Together these used 60 vCPU-minutes."]}}